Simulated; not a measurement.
{"formula": "C10H10F2N6O6", "space_group": "P2_1/c", "property": "relaxed structure and formation energy", "method": {"name": "r²SCAN+rVV10", "program": "dft", "known_error": "On molecular and organic crystals with hydrogen in our tests, none with a Hubbard U, it put 14 formation energies 0.1 eV per atom below their measured enthalpies, and made volumes 5% too small, on average. Its competing phases and elements may have used any of our builds. Put on one zero, their energies agreed within 0.13 meV per atom in nine of ten, but about one magnetic run in fifty ended in another state."}, "notes": ["A learned potential took the relaxation's first steps, and DFT finished it. No distortion of lower symmetry was looked for, except any that an order of spins or orbitals brings, so the crystal may be unstable against one.", "The hull is built from a list of measured and predicted phases of these elements, in the same method. Most of those were relaxed by a learned potential and then loosely by DFT, which in a few left the potential's cell as it was.", "The formation energy leaves out zero-point energy, which matters with so much hydrogen, and in our tests those of compounds rich in N–H bonds lay 0.06 to 0.19 eV per atom below their measured enthalpies.", "The cohesive energy is relative to free atoms, and not to free molecules.", "An organic compound can lie far above the hull and still keep, since its bonds change only over high barriers.", "The groups are judged by their atoms' distances, and leave out bonds to metals.", "A label such as C1 counts that element's sites, in the structure's order.", "The formation energy is relative to graphite, H₂ molecules, O₂ molecules, N₂ molecules and F₂ molecules.", "Our list of phases has no other structure of this formula, so none was compared.", "In a crystal of molecules, the gap in r²SCAN+rVV10 was typically 35 to 45% narrower than by G₀W₀ in our tests."], "values": {"formation_energy_eV_per_atom": -0.597, "energy_above_hull_meV_per_atom": 161, "cohesive_energy_eV_per_atom": 4.95, "band_gap_eV": 3.42, "gap_is_direct": false, "least_direct_gap_eV": 3.44, "density_g_per_cm3": 1.91, "volume_Å3_per_atom": 8.89, "magnetic_order": "none", "covalent_groups_of_non_metals_per_formula_unit": {"C4H5FN3O": 2, "C2O4": 1}, "dimensions_of_bonding": 0, "is_polar": false, "nearest_neighbours_Å": {"H–N": 1.01, "C–H": 1.08, "C–O": 1.22, "C–N": 1.31, "C–F": 1.34}, "neighbours": {"C1": "1 O at 1.22 Å and 2 N at 1.38 and 1.39 Å", "C2": "2 N at 1.31 and 1.35 Å and 1 C at 1.41 Å", "C3": "1 F at 1.34 Å and 2 C at 1.35 and 1.41 Å", "C4": "2 O at 1.25 and 1.26 Å (126° apart) and 1 C at 1.56 Å", "C5": "1 H at 1.08 Å, 1 C at 1.35 Å and 1 N at 1.35 Å (C–C–N 120°)", "H1, H2 and H4": "1 N at 1.05 to 1.06 Å, facing 1 O at 1.63 to 1.66 Å (N–H···O 171 to 179°)", "H3": "1 N at 1.01 Å, facing 1 F at 2.01 Å (N–H···F 158°)", "H5": "1 C at 1.08 Å", "O1, O2 and O3": "1 C at 1.22 to 1.26 Å", "N1 and N3": "1 H at 1.05 to 1.06 Å and 2 C at 1.35 to 1.39 Å (C–N–C 123 to 125°)", "N2": "2 H at 1.01 and 1.05 Å (119° apart) and 1 C at 1.31 Å", "F": "1 C at 1.34 Å"}, "lowest_mixture_of_other_formulas": [{"formula": "C3H3O3N3", "space_group": "C2/c", "share_of_atoms": 0.588, "formation_energy_eV_per_atom": -0.711, "structure_is_from": "the Materials Project"}, {"formula": "NH4HF2", "space_group": "Pmna", "share_of_atoms": 0.235, "formation_energy_eV_per_atom": -1.183, "structure_is_from": "the Materials Project"}, {"formula": "C", "share_of_atoms": 0.132}, {"formula": "CO2", "space_group": "Pa-3", "share_of_atoms": 0.044, "formation_energy_eV_per_atom": -1.384, "structure_is_from": "the Materials Project"}], "energy_above_that_mixture_meV_per_atom": 161}, "measured": ["Measured at 100 K: a = 5.261 Å, b = 15.197 Å, c = 7.884 Å and β = 92.21° (Crystal Growth & Design, 2013; COD 4508163). The relaxed volume is 4.0% smaller. In the measured cell, the relaxed fractional coordinates put every atom but H within 0.06 Å of its measured place, and every H within 0.18 Å. A measured place of H is often rough, above all where it was found with X-rays, which hardly see H and put it too near the atom that it is bonded to.", "Measured: volume 9.26 Å³/atom (100 K, diffraction)."], "structure": {"cell": {"a": 5.187, "b": 15.145, "c": 7.717, "beta": 93.9}, "sites": [["C", "4e", 0.0472, 0.2432, 0.2486], ["C", "4e", 0.1796, 0.1071, 0.6842], ["C", "4e", 0.3884, 0.1431, 0.5992], ["C", "4e", 0.3902, 0.5184, 0.5537], ["C", "4e", 0.4205, 0.2311, 0.588], ["H", "4e", 0.0179, 0.0021, 0.237], ["H", "4e", 0.1283, 0.6411, 0.6714], ["H", "4e", 0.2602, 0.5212, 0.1471], ["H", "4e", 0.2746, 0.1455, 0.1455], ["H", "4e", 0.4237, 0.7387, 0.477], ["O", "4e", 0.1005, 0.694, 0.1807], ["O", "4e", 0.2631, 0.0373, 0.1345], ["O", "4e", 0.3567, 0.6001, 0.5542], ["N", "4e", 0.0214, 0.1658, 0.756], ["N", "4e", 0.1382, 0.022, 0.698], ["N", "4e", 0.2507, 0.2138, 0.1589], ["F", "4e", 0.4437, 0.5859, 0.964]], "relaxed_in": "r²SCAN+rVV10", "before_relaxation": {"source": "a measured one from the Crystallography Open Database", "space_group": "P2_1/c", "cell": {"a": 5.261, "b": 15.197, "c": 7.884, "beta": 92.21}, "sites": [["C", "4e", 0.0471, 0.2429, 0.2499], ["C", "4e", 0.1772, 0.1076, 0.6846], ["C", "4e", 0.3835, 0.1439, 0.5987], ["C", "4e", 0.3922, 0.5185, 0.5547], ["C", "4e", 0.4161, 0.2312, 0.5872], ["H", "4e", 0.0263, 0.0004, 0.2361], ["H", "4e", 0.1209, 0.6453, 0.6821], ["H", "4e", 0.2559, 0.5147, 0.1438], ["H", "4e", 0.2663, 0.1508, 0.1508], ["H", "4e", 0.4473, 0.7461, 0.4702], ["O", "4e", 0.1003, 0.6946, 0.179], ["O", "4e", 0.2634, 0.0368, 0.1339], ["O", "4e", 0.3637, 0.6002, 0.5577], ["N", "4e", 0.0213, 0.1659, 0.7573], ["N", "4e", 0.1358, 0.0228, 0.698], ["N", "4e", 0.2483, 0.2136, 0.1599], ["F", "4e", 0.4515, 0.5865, 0.9681]]}}, "notes_on_the_results": {"notes": ["The strongest bonds, judged by their lengths, form separate C₄H₅ON₃F and C₂O₄ groups, and the shortest contact between those is H–O at 1.63 Å. Between atoms other than H it is O–N at 2.68 Å.", "No moments survive from a start with parallel spins.", "The band gap is indirect, from a point near k = (0.38, 0, 0.33) to a point near k = (0.33, 0, 0.11). At their nearest, the two edges' k-points lie 0.19 Å⁻¹ apart. The least direct gap lies at a point near k = (0.33, 0.08, 0.17). Here k is in the reciprocal axes of the conventional cell."]}, "run_times": {"relaxation_and_ground_state": ["The learned potential PET-MAD, first guess at the structure, which DFT may not use (68 atoms): 32 s on 4 vCPUs (AMD EPYC).", "r²SCAN+rVV10 single point (68 atoms, 12 k-points, spin-polarised): 12 s on 16 vCPUs (AMD EPYC).", "r²SCAN+rVV10 relaxation, 3 runs (68 atoms): from 19 s (24 k-points, 2 steps) to 31 s (12 k-points, 12 steps) on 16 vCPUs (AMD EPYC), summing to 70 s.", "r²SCAN+rVV10 single point with band energies, 3 runs (68 atoms, 24 k-points): from 9 s (bands at 10 k-points) to 17 s (bands at 56 k-points) on 16 vCPUs (AMD EPYC), summing to 41 s.", "Together these used 35 vCPU-minutes."]}}